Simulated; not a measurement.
{"material": "amorphous SiO₂/largely crystalline HfO₂ with an oxide layer of 75% Ti and 25% Ta", "family": "dipole layers between amorphous silica and largely crystalline hafnia", "design": {"dopant": "Ti", "codopant": "Ta", "share": 25}, "added_cations_1e14_per_cm2": {"Ta": 1.81, "Ti": 5.44}, "method": "Learned potentials made this structure. NEP89 quenched the two films, and PET-MAD relaxed them, and then, with every mass set to 25 u, melted the middle of the stack at 5000 K, held it at 3200 K for 4.5 ps, cooled it to 1400 K in 9 ps and then to 100 K, and relaxed it. r²SCAN at 500 eV (PAW, Γ point, dipole correction) then relaxed it for up to 12 steps, towards 0.12 eV/Å. Atoms tagged 0 stayed where the potentials put them, and those tagged 2 moved as one body. The undoped stacks' and crystalline oxides' values were calculated beforehand in the DFT code, with the same PAW files. A threshold shift is the vacuum step of a blank, which is the same stack with a layer of HfO₂, less this stack's.", "check_against_measurements": "This method missed its check: for six elements, differences between mean shifts were 0.32 V off, where 0.25 was allowed and predicting no change gives 0.44. That supports a large change's direction, and not its size. The other quantities are unchecked. Measured with Ti alone, in other stacks: about +0.25 V for 1 nm of its oxide (Maeng et al., Applied Physics Letters 96, 082905, 2010).", "limits": "There is no silicon channel, gate metal or fixed charge, and the layer was put at the interface by hand. The potentials have no explicit long-range electrostatics. PET-MAD's energies favour large dipoles more than r²SCAN's do, so it probably exaggerates differences between layers. The slab's free faces can set its gap. The melt's height is fixed by an assumed volume for each oxide, which the added thickness mostly repeats.", "note": "This is one small glass. Its step scatters from glass to glass by 0.6 to 1.2 V, depending on the layer, so only the mean of many is a prediction. A state's shares are as the DFT code divides it among the atoms, and another division would give other shares.", "zero_of_the_shifts": "The blank only adds HfO₂ to HfO₂, which should shift nothing, yet its vacuum step lies 0.26 ± 0.05 V from that of the stack with no layer, for an unknown cause. So the zero of these shifts is unsure by about that much, and those from the blank were mostly more negative than the measured ones.", "threshold_shift_of_all_cells_V": {"mean": -0.002, "standard_error": 0.066, "cells": 128, "mean_from_the_stack_with_no_layer": 0.263}, "r2SCAN": {"vacuum_step_hafnia_less_silica_eV": -1.595, "slab_gap_eV": 3.359, "highest_filled_state_shares": {"O": 0.94, "Si": 0.01, "Hf": 0.01, "Ti": 0.03, "Ta": 0.0}, "lowest_empty_state_shares": {"O": 0.22, "Si": 0.0, "Hf": 0.02, "Ti": 0.73, "Ta": 0.02}, "threshold_shift_V": -0.408, "largest_force_left_eV_per_angstrom": 0.119, "dopants": {"Ta": {"effective_coordination_number": 5.32, "oxygen_bond_angstrom": 1.964, "share_of_its_oxygens_on_Si": 0.08, "share_of_its_oxygens_on_Hf": 0.83}, "Ti": {"effective_coordination_number": 4.77, "oxygen_bond_angstrom": 1.896, "share_of_its_oxygens_on_Si": 0.26, "share_of_its_oxygens_on_Hf": 0.65}}, "Si_O_Si_bridges": 44, "oxygens_on_one_Si": 8, "O_O_bonds": 0}, "structure_from_the_learned_potentials": {"cell_angstrom": [10.5, 10.5, 30.0], "elements": "O O Si O Si Si Si O O O O Si O O O O O O O Si O Si O Si O Si Si O O Si O Si O O O O O Si O O Si O Si Si O O Si O O O O Si Si O O O Si O Si O O O O O O O O Si O Si Si O Hf O O Hf O Hf O O Hf O Hf O O O O O Hf Hf O O Hf O O O O Hf O O Hf O O O O O O O Hf Hf O O O O Hf O Hf O Hf Hf O O Hf Hf Hf O O Hf O O Hf O Hf O O O O Hf O Hf O O O O O O Ti Ti O Ti O O O Ta O Ti O O O O O Ti O O O O Ta Ti O", "tags": "0111000110110110100101010110110110111100010001011111101100011000100111012211111112222121122112112121121111221221212222211222112122222111221121211111111111111111111111111", "positions_angstrom": [[1.367, 3.552, 9.406], [1.059, 3.476, 12.116], [6.782, 4.97, 9.956], [5.709, 4.296, 13.426], [2.68, 0.043, 7.611], [1.785, 3.06, 7.909], [7.221, 2.867, 6.294], [2.178, 10.207, 11.594], [8.927, 8.695, 14.321], [1.906, 1.447, 7.842], [5.714, 0.754, 11.27], [3.263, 9.253, 12.27], [5.672, 4.278, 8.998], [7.898, 9.751, 16.837], [4.126, 5.743, 16.86], [3.459, 10.0, 8.957], [2.477, 3.783, 14.233], [0.466, 3.497, 6.984], [2.461, 7.602, 8.936], [2.726, 2.163, 14.156], [6.526, 1.433, 5.893], [3.039, 6.757, 13.504], [8.234, 2.994, 7.647], [7.158, 0.055, 10.83], [9.153, 5.465, 6.917], [5.914, 5.774, 12.709], [8.778, 2.316, 14.286], [6.089, 9.77, 7.127], [8.212, 1.276, 10.805], [4.935, 0.993, 12.696], [8.081, 5.749, 9.235], [0.68, 10.262, 11.002], [3.255, 4.673, 18.996], [5.876, 3.805, 6.507], [4.3, 8.254, 16.614], [2.515, 8.256, 13.252], [6.002, 5.867, 11.079], [0.602, 2.929, 10.666], [10.291, 7.312, 8.23], [7.688, 7.738, 7.705], [4.943, 3.433, 7.818], [8.72, 0.73, 14.004], [8.811, 6.591, 8.038], [9.366, 3.856, 6.764], [3.839, 0.305, 6.463], [3.942, 8.405, 11.069], [5.399, 0.698, 6.859], [0.558, 1.32, 10.596], [4.62, 6.623, 13.181], [7.592, 9.626, 12.112], [4.408, 10.022, 13.114], [1.375, 4.549, 13.29], [8.404, 2.813, 11.252], [5.242, 8.067, 8.917], [7.154, 3.699, 10.876], [9.608, 3.46, 10.43], [3.756, 8.474, 9.488], [8.5, 3.417, 5.375], [6.584, 8.789, 8.294], [3.572, 1.901, 12.783], [2.137, 5.777, 12.569], [1.533, 9.385, 7.314], [3.312, 3.668, 7.608], [7.314, 9.8, 9.343], [5.841, 1.72, 13.826], [0.505, 9.265, 9.707], [5.182, 1.82, 8.05], [8.849, 9.834, 13.157], [8.733, 2.991, 12.826], [5.946, 3.175, 14.567], [1.046, 8.33, 8.493], [10.155, 9.86, 12.188], [8.466, 9.486, 23.091], [4.968, 0.421, 24.618], [5.034, 3.897, 21.048], [10.263, 8.536, 20.24], [7.851, 6.645, 20.114], [3.241, 3.023, 20.307], [8.166, 1.996, 17.647], [4.977, 9.316, 21.017], [10.368, 1.81, 20.657], [10.214, 5.354, 22.809], [1.462, 4.234, 23.095], [3.216, 0.098, 22.806], [3.215, 5.345, 22.8], [6.055, 7.888, 18.383], [10.216, 0.103, 22.798], [2.704, 6.472, 15.016], [7.23, 3.8, 17.188], [6.716, 6.821, 24.191], [1.464, 0.42, 24.619], [3.867, 10.117, 18.597], [3.187, 3.926, 16.928], [1.462, 2.862, 24.569], [9.57, 8.511, 18.364], [2.0, 0.429, 16.934], [4.961, 2.863, 24.573], [6.369, 5.221, 20.149], [3.214, 2.819, 22.613], [0.362, 6.569, 20.119], [6.502, 2.095, 20.649], [8.463, 5.673, 24.625], [1.535, 9.294, 20.936], [10.258, 0.193, 19.428], [1.895, 4.404, 21.04], [9.12, 4.698, 17.622], [10.215, 8.076, 22.612], [6.715, 8.074, 22.608], [6.656, 8.4, 20.278], [10.216, 6.824, 24.197], [4.965, 5.672, 24.614], [4.902, 6.55, 20.52], [10.216, 2.827, 22.611], [4.618, 1.398, 20.635], [3.216, 6.818, 24.188], [3.215, 8.071, 22.604], [10.217, 1.57, 24.193], [6.717, 0.102, 22.801], [6.716, 1.568, 24.196], [3.299, 10.301, 20.411], [8.343, 1.409, 20.362], [8.467, 0.42, 24.619], [1.465, 9.485, 23.09], [3.216, 1.568, 24.197], [9.522, 5.162, 19.63], [10.403, 3.394, 19.621], [8.465, 8.115, 24.564], [2.879, 6.164, 20.253], [4.965, 8.113, 24.562], [8.467, 2.862, 24.566], [4.965, 4.23, 23.094], [6.716, 5.349, 22.803], [8.466, 4.237, 23.096], [9.39, 6.716, 15.912], [2.597, 7.349, 18.73], [6.384, 5.413, 18.178], [1.468, 8.114, 24.563], [4.967, 9.484, 23.09], [1.928, 1.468, 20.524], [9.804, 8.683, 16.375], [1.468, 5.672, 24.62], [6.967, 5.571, 15.856], [6.71, 2.823, 22.616], [8.182, 4.255, 20.935], [7.3, 6.408, 13.256], [3.457, 2.084, 15.614], [0.053, 4.714, 16.19], [7.827, 6.946, 14.914], [6.498, 3.253, 19.082], [0.774, 1.455, 16.086], [9.894, 2.767, 15.344], [5.343, 0.367, 16.505], [1.248, 8.432, 16.327], [2.687, 7.327, 16.78], [1.447, 5.545, 16.957], [3.708, 0.843, 17.226], [1.391, 1.267, 14.32], [8.464, 9.16, 20.971], [6.584, 7.999, 15.781], [5.376, 3.502, 16.076], [1.238, 3.173, 16.809], [6.12, 9.426, 17.182], [9.998, 0.289, 16.724], [0.22, 4.993, 14.334], [6.853, 10.191, 19.021], [3.626, 2.416, 18.25], [8.613, 0.368, 18.331], [5.715, 6.659, 16.924], [7.51, 3.03, 15.089]]}, "structure_after_r2SCAN": {"cell_angstrom": [10.5, 10.5, 30.0], "elements": "O O Si O Si Si Si O O O O Si O O O O O O O Si O Si O Si O Si Si O O Si O Si O O O O O Si O O Si O Si Si O O Si O O O O Si Si O O O Si O Si O O O O O O O O Si O Si Si O Hf O O Hf O Hf O O Hf O Hf O O O O O Hf Hf O O Hf O O O O Hf O O Hf O O O O O O O Hf Hf O O O O Hf O Hf O Hf Hf O O Hf Hf Hf O O Hf O O Hf O Hf O O O O Hf O Hf O O O O O O Ti Ti O Ti O O O Ta O Ti O O O O O Ti O O O O Ta Ti O", "tags": "0111000110110110100101010110110110111100010001011111101100011000100111012211111112222121122112112121121111221221212222211222112122222111221121211111111111111111111111111", "positions_angstrom": [[1.367, 3.552, 9.406], [1.163, 3.392, 12.058], [6.799, 4.947, 9.942], [5.752, 4.194, 13.373], [2.68, 0.043, 7.611], [1.785, 3.06, 7.909], [7.221, 2.867, 6.294], [2.2, 10.14, 11.601], [9.046, 8.466, 14.2], [1.906, 1.447, 7.842], [5.71, 0.605, 11.142], [3.281, 9.187, 12.278], [5.672, 4.278, 8.998], [8.09, 9.392, 16.713], [4.319, 5.456, 16.679], [3.459, 10.0, 8.957], [2.652, 3.658, 14.135], [0.466, 3.497, 6.984], [2.461, 7.602, 8.936], [2.849, 2.039, 13.962], [6.526, 1.433, 5.893], [3.16, 6.663, 13.448], [8.234, 2.994, 7.647], [7.193, -0.01, 10.817], [9.153, 5.465, 6.917], [5.981, 5.669, 12.658], [8.896, 2.128, 14.185], [6.089, 9.77, 7.127], [8.21, 1.233, 10.784], [4.982, 0.902, 12.561], [8.081, 5.749, 9.235], [0.712, 10.224, 11.001], [3.559, 4.281, 18.811], [5.876, 3.805, 6.507], [4.518, 7.947, 16.464], [2.591, 8.16, 13.271], [5.98, 5.824, 11.039], [0.625, 2.875, 10.64], [10.291, 7.312, 8.23], [7.688, 7.738, 7.705], [4.943, 3.433, 7.818], [8.796, 0.543, 13.978], [8.811, 6.591, 8.038], [9.366, 3.856, 6.764], [3.839, 0.305, 6.463], [3.949, 8.355, 11.065], [5.399, 0.698, 6.859], [0.577, 1.272, 10.585], [4.754, 6.582, 13.184], [7.624, 9.539, 12.082], [4.422, 9.982, 13.099], [1.553, 4.452, 13.204], [8.44, 2.763, 11.204], [5.242, 8.067, 8.917], [7.201, 3.688, 10.876], [9.638, 3.413, 10.383], [3.756, 8.474, 9.488], [8.5, 3.417, 5.375], [6.584, 8.789, 8.294], [3.662, 1.852, 12.559], [2.3, 5.682, 12.472], [1.533, 9.385, 7.314], [3.312, 3.668, 7.608], [7.314, 9.8, 9.343], [5.968, 1.617, 13.613], [0.505, 9.265, 9.707], [5.182, 1.82, 8.05], [8.9, 9.665, 13.11], [8.867, 2.851, 12.758], [6.049, 3.018, 14.441], [1.046, 8.33, 8.493], [10.197, 9.754, 12.155], [8.739, 8.952, 22.84], [5.241, -0.113, 24.367], [5.31, 3.383, 20.813], [10.532, 8.103, 19.998], [8.124, 6.18, 19.879], [3.509, 2.556, 20.047], [8.388, 1.632, 17.441], [5.222, 8.827, 20.759], [10.673, 1.379, 20.402], [10.486, 4.82, 22.558], [1.735, 3.7, 22.844], [3.489, -0.436, 22.555], [3.487, 4.811, 22.549], [6.318, 7.532, 18.189], [10.489, -0.431, 22.547], [2.787, 6.264, 14.921], [7.461, 3.465, 17.024], [6.989, 6.287, 23.94], [1.737, -0.114, 24.368], [4.071, 9.773, 18.274], [3.41, 3.632, 16.758], [1.734, 2.328, 24.318], [9.745, 8.076, 18.178], [2.233, 0.119, 16.508], [5.234, 2.329, 24.322], [6.652, 4.757, 19.972], [3.487, 2.285, 22.362], [0.66, 6.142, 19.903], [6.742, 1.571, 20.374], [8.736, 5.139, 24.374], [1.806, 8.829, 20.704], [10.523, -0.253, 19.201], [2.146, 3.907, 20.803], [9.328, 4.375, 17.468], [10.488, 7.542, 22.361], [6.988, 7.541, 22.357], [6.935, 7.95, 20.062], [10.489, 6.29, 23.946], [5.238, 5.138, 24.363], [5.199, 6.072, 20.374], [10.489, 2.293, 22.36], [4.852, 0.912, 20.355], [3.489, 6.284, 23.936], [3.488, 7.537, 22.353], [10.49, 1.036, 23.942], [6.99, -0.432, 22.55], [6.989, 1.034, 23.945], [3.558, 9.812, 20.119], [8.64, 0.993, 20.127], [8.739, -0.114, 24.368], [1.738, 8.951, 22.839], [3.488, 1.034, 23.946], [9.819, 4.736, 19.45], [10.677, 2.944, 19.343], [8.738, 7.581, 24.313], [3.174, 5.725, 20.118], [5.237, 7.579, 24.311], [8.74, 2.328, 24.315], [5.238, 3.696, 22.843], [6.989, 4.816, 22.552], [8.738, 3.703, 22.845], [9.594, 6.435, 15.744], [2.942, 7.016, 18.673], [6.551, 5.021, 18.009], [1.74, 7.58, 24.312], [5.24, 8.95, 22.839], [2.202, 0.994, 20.257], [10.018, 8.359, 16.23], [1.74, 5.138, 24.369], [7.201, 5.279, 15.708], [6.983, 2.289, 22.364], [8.496, 3.797, 20.723], [7.449, 6.177, 13.108], [3.692, 1.843, 15.334], [0.265, 4.417, 16.066], [8.031, 6.67, 14.761], [6.768, 2.834, 18.888], [0.913, 1.183, 15.884], [10.011, 2.555, 15.251], [5.596, 0.066, 16.25], [1.459, 8.138, 16.365], [2.913, 7.024, 16.714], [1.671, 5.213, 16.882], [3.921, 0.519, 16.905], [1.499, 1.167, 14.097], [8.732, 8.707, 20.742], [6.765, 7.686, 15.612], [5.526, 3.265, 15.978], [1.452, 2.852, 16.621], [6.288, 9.11, 17.006], [10.209, -0.044, 16.555], [0.377, 4.813, 14.242], [7.046, 9.884, 18.892], [3.816, 2.027, 17.996], [8.834, 0.024, 18.165], [5.941, 6.313, 16.756], [7.615, 2.819, 14.95]]}, "run_times": ["melt and quench of 2 cells with the learned potential PET-MAD, 64 runs (169 atoms): 2,321 to 8,262 s each on 4 vCPUs (AMD EPYC, Intel Xeon).", "r²SCAN relaxation, 128 runs (169 atoms): 108 to 1,834 s each on 16 vCPUs (AMD EPYC, Intel Xeon).", "HSE06 single point, 4 runs (169 atoms): 456 to 996 s each on 16 vCPUs (AMD EPYC, Intel Xeon)."]}